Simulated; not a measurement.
{"formula": "GdNbO4", "space_group": "P2/c", "property": "effective masses", "method": {"name": "r²SCAN without spin–orbit coupling or phonons, as the bare bands' conductivity masses, averaged over each edge's carriers at 300 K", "program": "The DFT code and BoltzTraP2 26.3.1", "known_error": "We have no test on magnets, whose masses depend strongly on the functional."}, "notes": ["A carrier's mass is the harmonic mean over directions.", "The distance to the next band is the least at one k-point, among the states within 0.1 eV of the edge.", "Spin–orbit coupling on its heavy atoms can change the masses markedly.", "The moments are held in their order, which a real crystal may have lost at 300 K. Another order, even of nearly the same energy, can halve or double a heavy mass.", "Coordinates of k are in the reciprocal axes of the conventional cell.", "The remaining notes are on the crystal's structure and ground state.", "In a wide-gap oxide of Ti, V, Nb, Ta, Mo or W, the gap in r²SCAN is typically 0 to 15% below the measured edge of absorption, by our tests.", "r²SCAN can choose the wrong magnetic order, or give one to a crystal that really has none."], "structure": {"cell": {"a": 5.154, "b": 5.495, "c": 5.363, "beta": 95.86}, "sites": [["Gd", "2e", 0, 0.2404, 0.25], ["Nb", "2f", 0.5, 0.6999, 0.25], ["O", "4g", 0.2555, 0.0836, 0.5995], ["O", "4g", 0.2668, 0.4397, 0.9811]], "relaxed_in": "r²SCAN", "starting_structure": "a calculated one from the Alexandria database"}, "values": {"electron_mass_mₑ": 2.4, "electron_masses_by_direction_mₑ": {"at 36° from a": 1.6, "at 36° from the normal to the ab plane": 3.0, "along b": 3.1}, "electron_density_of_states_mass_mₑ": 3.6, "effective_density_of_conduction_states_at_300_K_per_cm3": 1.7e+20, "conduction_bottom_at": "near k = (0.37, 0.5, 0.33)", "distance_to_the_next_conduction_band_of_its_spin_eV": 0.11, "hole_mass_mₑ": 2.2, "hole_masses_by_direction_mₑ": {"at 31° from c": 1.4, "at 31° from the normal to the bc plane": 2.8, "along b": 3.4}, "hole_density_of_states_mass_mₑ": 2.2, "effective_density_of_valence_states_at_300_K_per_cm3": 8.1e+19, "valence_top_at": "Γ", "distance_to_the_next_valence_band_of_its_spin_eV": 0.12}, "ground_state": {"method": "r²SCAN", "program": "dft", "energy_above_hull_meV_per_atom": 0, "magnetic_order": "antiferromagnetic"}, "run_times": {"this_property": ["r²SCAN single point with band energies, 6 runs (12 atoms, 280 k-points, spin-polarised): from 11 s (bands at 1 k-point) to 31 s (bands at 264 k-points) on 16 vCPUs (AMD EPYC), summing to 2.4 min.", "BoltzTraP2, band interpolation and Boltzmann transport (12 atoms, 14 bands, 627 irreducible k-points): 11 s on 4 vCPUs (Intel Xeon).", "Together these used 39 vCPU-minutes."]}}